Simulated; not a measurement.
{"formula": "AgAuIn4", "space_group": "P4/mmm", "property": "relaxed structure and formation energy", "method": {"name": "r²SCAN", "program": "dft", "known_error": "On alloys and other crystals with few anions or none in our tests, it missed measured formation enthalpies by 0.05 eV per atom and volumes by 1.5% on average. Its competing phases and elements may have used any of our builds. Put on one zero, their energies agreed within 0.13 meV per atom in nine of ten, but about one magnetic run in fifty ended in another state."}, "notes": ["A learned potential took the relaxation's first steps, and DFT finished it. No distortion of lower symmetry was looked for, except any that an order of spins or orbitals brings, so the crystal may be unstable against one.", "The values with spin–orbit coupling rest on a further run, with no atom moved. All the others leave it out.", "The hull is built from a list of measured and predicted phases of these elements, in the same method. Most of those were relaxed by a learned potential and then loosely by DFT, which in a few left the potential's cell as it was.", "In our tests the cohesive energies of 22 transition metals missed by 0.4 eV per atom on average, and a compound carries its elements' errors in proportion.", "The states at the Fermi level are averaged over about 0.1 eV.", "The formation energy is relative to fcc Ag, fcc Au and tetragonal In.", "Our list of phases has no other structure of this formula, so none was compared."], "values": {"formation_energy_eV_per_atom": -0.184, "energy_above_hull_meV_per_atom": 4, "cohesive_energy_eV_per_atom": 2.83, "band_gap_eV": 0.0, "states_at_fermi_level_per_eV_per_atom": 0.32, "unenhanced_sommerfeld_coefficient_mJ_per_K2_per_mol_of_atoms": 0.76, "density_g_per_cm3": 8.86, "volume_Å3_per_atom": 23.87, "magnetic_order": "none", "formation_energy_with_spin_orbit_eV_per_atom": -0.193, "band_gap_with_spin_orbit_eV": 0.0, "states_at_fermi_level_with_spin_orbit_per_eV_per_atom": 0.33, "dimensions_of_bonding": 3, "is_polar": false, "nearest_neighbours_Å": {"Au–In": 2.85, "Ag–In": 2.86}, "neighbours": {"Ag": "8 In at 2.86 Å [cube]", "Au": "8 In at 2.85 Å [cube]", "In": "2 Au at 2.85 Å, 2 Ag at 2.86 Å and 6 In (1 at 3.28, 1 at 3.29 and 4 at 3.30 Å)"}, "lowest_mixture_of_other_formulas": [{"formula": "AgIn2", "space_group": "Fm-3m", "share_of_atoms": 0.5, "formation_energy_eV_per_atom": -0.066, "structure_is_by_analogy": true}, {"formula": "AuIn2", "space_group": "Fm-3m", "share_of_atoms": 0.5, "formation_energy_eV_per_atom": -0.312, "structure_is_from": "the Materials Project"}], "energy_above_that_mixture_meV_per_atom": 4}, "structure": {"cell": {"a": 4.67, "c": 6.569}, "sites": [["Ag", "1a", 0, 0, 0], ["Au", "1d", 0.5, 0.5, 0.5], ["In", "4i", 0, 0.5, 0.2506]], "relaxed_in": "r²SCAN", "before_relaxation": {"source": "a calculated one from the Alexandria database", "space_group": "P4/mmm", "cell": {"a": 4.735, "c": 6.681}, "sites": [["Ag", "1a", 0, 0, 0], ["Au", "1d", 0.5, 0.5, 0.5], ["In", "4i", 0, 0.5, 0.2511]]}}, "notes_on_the_results": {"notes": ["The AgIn₂ in the mixture lies 19 meV per atom below a measured form, which is in space group I4/mcm (COD 1509415).", "The relaxed crystal is itself among the listed phases, one from Alexandria.", "No lower state came from starting with parallel spins."]}, "run_times": {"relaxation_and_ground_state": ["The learned potential PET-MAD, first guess at the structure, which DFT may not use (6 atoms): 11 s on 4 vCPUs (AMD EPYC).", "r²SCAN single point, 5 runs (6 atoms): from 7 s (216 k-points, light settings) to 13 s (640 k-points) on 4 vCPUs (AMD EPYC), summing to 47 s.", "r²SCAN relaxation (6 atoms, 256 k-points, 5 steps): 13 s on 4 vCPUs (AMD EPYC).", "r²SCAN single point with band energies (6 atoms, 294 k-points, bands at 157 k-points): 15 s on 4 vCPUs (AMD EPYC).", "r²SCAN single point with density of states (6 atoms, 180 k-points, 1,440-point k-mesh for the density of states): 12 s on 4 vCPUs (AMD EPYC).", "r²SCAN+SOC single point with density of states (6 atoms, 180 k-points, 1,440-point k-mesh for the density of states): 18 s on 16 vCPUs (AMD EPYC).", "Together these used 11 vCPU-minutes."]}}